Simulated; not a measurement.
{"formula": "Ba4Tc3O10", "space_group": "I4/mmm", "property": "band gap", "method": {"name": "HSE06, without phonons or spin–orbit coupling", "program": "dft", "known_error": "In our one test on a magnet of a 4d or 5d metal HSE06's gap was about 2 eV wider than the measured one, and in 44 magnetic insulators of 3d metals it missed by 0.7 eV on average."}, "notes": ["Whether the gap is direct is judged in the zone of the magnetic cell, which is twice as large as the crystal's primitive cell and folds its bands.", "Excitations within a partly filled d shell can absorb light far below this gap.", "The remaining notes are on the crystal's structure and ground state.", "r²SCAN can choose the wrong magnetic order, or give one to a crystal that really has none."], "structure": {"cell": {"a": 4.032, "c": 29.551}, "sites": [["Ba", "4e", 0, 0, 0.2977], ["Ba", "4e", 0, 0, 0.4321], ["Tc", "2a", 0, 0, 0], ["Tc", "4e", 0, 0, 0.1378], ["O", "4c", 0, 0.5, 0], ["O", "4e", 0, 0, 0.0683], ["O", "4e", 0, 0, 0.2059], ["O", "8g", 0, 0.5, 0.1378]], "relaxed_in": "r²SCAN", "starting_structure": "a calculated one from the Alexandria database"}, "values": {"band_gap_eV": 2.73, "gap_type": "indirect", "least_direct_gap_eV": 2.79}, "ground_state": {"method": "r²SCAN", "program": "dft", "energy_above_hull_meV_per_atom": 0, "band_gap_eV": 1.43, "magnetic_order": "antiferromagnetic"}, "run_times": {"this_property": ["HSE06 single point with band energies (34 atoms, 20 k-points, bands at 6 k-points, spin-polarised): 2.2 min on 16 vCPUs (Intel Xeon)."]}}